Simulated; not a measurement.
{"formula": "InN", "space_group": "F-43m", "property": "Seebeck coefficient against doping and temperature", "of": {"carriers": "holes"}, "method": {"name": "Boltzmann equation at a constant relaxation time, on r²SCAN's bands with spin–orbit coupling", "program": "The DFT code and BoltzTraP2 26.3.1", "known_error": "In our tests on six undoped semimetals at 300 K, it had the wrong sign in four, and missed the measured coefficients by 9 to 177 μV/K. In later tests with the DFT code on ScAs and WSi₂, whose bands overlap by over 1 eV, it had the right signs, and missed their small coefficients by up to 7 μV/K. In our tests on 18 doped crystals with gaps under 1 eV in r²SCAN, it missed 76 measured coefficients by 24 μV/K in the median, and nine in ten by under 100."}, "notes": ["BoltzTraP2 interpolated the bands from 141 k-points that symmetry leaves distinct, and misses further points near the edges by about 2 meV.", "The undoped values hang on the gap, and the coefficient above all on the assumption that electrons and holes have the same relaxation time.", "Each mass is that of one parabolic band with as many holes and the same conductivity or Seebeck coefficient. Those are of the holes alone, and count the undoped crystal's own among them.", "While one sign of carrier conducts, the coefficient depends on how the relaxation time changes with energy, and not on its length. The second set of values has scattering in proportion to the density of states, which in doped crystals missed measurements by more, nearly always falling short, and sometimes had the wrong sign.", "Doping only moves the Fermi level in the static crystal's bands, which is crude at 10²¹ per cm³. Phonon drag and polarons are left out, and whether the crystal can be so doped or so heated isn't calculated."], "caution": "Some of these results are doubtful; see the notes after them.", "values": {"net_doping_per_cm3": [1e+18, 1e+19, 1e+20, 1e+21], "seebeck_coefficient_microvolt_per_K": {"300 K": [-37, 131, 221, 79], "600 K": [-46, 13, 246, 139], "900 K": [-42, -16, 200, 182]}, "seebeck_coefficient_with_scattering_by_density_of_states_microvolt_per_K": {"300 K": [-24, -57, -166, 28], "600 K": [-18, -28, -88, -108], "900 K": [-17, -21, -57, -137]}, "conductivity_over_relaxation_time_1e18_per_ohm_m_s": {"300 K": [0.65, 0.6, 2.8, 26], "600 K": [1.9, 1.7, 3.1, 26], "900 K": [3.6, 3.3, 4.0, 26]}, "undoped_seebeck_coefficient_microvolt_per_K": {"300 K": -54, "600 K": -51, "900 K": -45}, "undoped_seebeck_coefficient_with_scattering_by_density_of_states_microvolt_per_K": {"300 K": -19, "600 K": -17, "900 K": -16}, "undoped_conductivity_over_relaxation_time_1e18_per_ohm_m_s": {"300 K": 0.72, "600 K": 2.0, "900 K": 3.7}, "undoped_carriers_of_each_sign_per_cm3": {"300 K": 1.3e+18, "600 K": 5.8e+18, "900 K": 1.4e+19}, "fermi_level_below_the_valence_band_top_eV": {"300 K": [-0.1, -0.06, 0.0, 0.13], "600 K": [-0.2, -0.16, -0.06, 0.11], "900 K": [-0.29, -0.26, -0.13, 0.08]}, "conductivity_mass_in_electron_masses": {"300 K": [1.1, 1.1, 1.1, 1.1], "600 K": [1.1, 1.1, 1.1, 1.1], "900 K": [1.1, 1.1, 1.1, 1.1]}, "seebeck_mass_in_electron_masses": {"300 K": [2.7, 2.7, 2.7, 2.7], "600 K": [2.7, 2.7, 2.7, 2.8], "900 K": [2.8, 2.8, 2.8, 2.8]}, "highest_power_factor_over_relaxation_time_1e10_W_per_m_K2_s": {"300 K": 18, "600 K": 50, "900 K": 86}, "doping_at_that_power_factor_per_cm3": {"300 K": 4e+20, "600 K": 1e+21, "900 K": 1e+21}, "seebeck_coefficient_at_that_power_factor_microvolt_per_K": {"300 K": 127, "600 K": 139, "900 K": 182}, "gap_of_these_bands_eV": 0.0}, "structure": {"cell": {"a": 4.999}, "sites": [["In", "4a", 0, 0, 0], ["N", "4c", 0.25, 0.25, 0.25]], "relaxed_in": "r²SCAN", "starting_structure": "a calculated one from the Open Quantum Materials Database"}, "ground_state": {"method": "r²SCAN", "program": "dft", "energy_above_hull_meV_per_atom": 13, "magnetic_order": "none"}, "notes_on_the_results": {"notes": ["The undoped crystal's own electrons and holes change the coefficient by 10 μV/K or more up to 10²⁰ per cm³ at 300 K, up to 10²⁰ at 600 K and up to 10²⁰ at 900 K, and the second set's often at heavier doping and lower temperature too. Those values, of which some even have their sign reversed, hang on the gap, and on giving electrons and holes the same relaxation time. r²SCAN can close a real gap. HSE06 gives these bands a gap of 0.48 eV.", "The bands have next to no gap or overlap, against a gap or overlap of under 0.05 eV without spin–orbit coupling. A narrow gap or an overlap can change much with the method, and these results with it.", "Within 0.3 eV of their top, the valence bands have maxima at Γ (one valley, shared by 2 bands) and at Γ (one valley, 0.14 eV lower).", "If the real crystal has a gap, even HSE06 may leave it too narrow or closed, since the structure was relaxed without one, which can move the bonds that set it.", "The highest power factor is sought among the dopings of 10¹⁷ to 10²¹ per cm³ that give the coefficient the carriers' own sign, and leave the Fermi level within 0.5 eV of the gap. At 600 and 900 K it is still rising at one of those limits.", "The remaining notes are on the crystal's structure and ground state.", "The crystal lies 13 meV per atom above another structure of this formula, a measured one (COD 1010169) in space group P6_3mc.", "The ground state's bands, in r²SCAN, touch or overlap only slightly, and that functional can close a real gap."]}, "run_times": {"this_property": ["r²SCAN+SOC single point with band energies, 4 runs (2 atoms, 12×12×12 k-mesh): from 6 s (bands at 56 k-points) to 9 s (bands at 38 k-points) on 4 vCPUs (AMD EPYC), summing to 30 s.", "BoltzTraP2, band interpolation and Boltzmann transport (2 atoms, 8 bands, 141 irreducible k-points): 37 s on 4 vCPUs (Intel Xeon).", "BoltzTraP2, band interpolation and search for valleys (2 atoms, 8 bands, 141 irreducible k-points): 56 s on 4 vCPUs (Intel Xeon).", "Together these used 8.2 vCPU-minutes."]}}